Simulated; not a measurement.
{"formula": "Y12Ni6Si", "space_group": "Im-3", "property": "magnetic moments under pressure", "method": {"name": "r²SCAN, from cells of slightly less and more volume with the shape and atoms relaxed, at 0 K", "program": "dft", "known_error": "In our tests of r²SCAN on three strongly magnetic metals, the net moment's fall with pressure was within 12% of the measured one in two of them, but three times too small in YFe₂, and in 29 crystals whose d ln m/d ln V was 1 or more, another meta-GGA found no magnetic order in half, and typically differed by a factor of two in the rest."}, "caution": "The crystal's structure or ground state is in some doubt; see the notes after the results.", "values": {"log_moment_slope_with_log_volume": 8.51, "hydrostatic_bulk_modulus_GPa": 60.5}, "structure": {"cell": {"a": 9.655}, "sites": [["Y", "24g", 0, 0.1879, 0.3017], ["Ni", "12e", 0.122, 0, 0.5], ["Si", "2a", 0, 0, 0]], "relaxed_in": "r²SCAN", "starting_structure": "a guess, made by putting other elements into another crystal's structure, and relaxing or resizing it with learned potentials"}, "ground_state": {"method": "r²SCAN", "program": "dft", "energy_above_hull_meV_per_atom": 29, "magnetic_order": "ferromagnetic", "kind_of_order_is_decided_in_this_method": false}, "notes_on_the_results": {"notes": ["With 2% less and more volume (steps of 0.02 in ln V), and the shape and atoms relaxed, in the same magnetic order, the pressure changes by +1.26 and −1.16 GPa, which is a bulk modulus of 60.5 GPa.", "The integral of the spin density's size, which is 0.09 μB per atom, changes by −20.41% when squeezed and by +13.63% when stretched, so d ln m/d ln V is 8.51. The net moment changes by −0.300 and +0.203 μB per formula unit.", "The remaining notes are on the crystal's structure and ground state.", "The magnetic order is undecided, since the lowest states are too close to rank with confidence. DFT often gives a metal weak moments that the real one lacks, so this one's may not be real."]}, "run_times": {"this_property": ["r²SCAN relaxation in a fixed cell, 3 runs (19 atoms, 6×6×6 k-mesh, spin-polarised): from 44 s (1 step) to 97 s (3 steps) on 16 vCPUs (Intel Xeon), summing to 4.0 min."]}}